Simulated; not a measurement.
{"formula": "Cd2GeSiP4", "space_group": "I-4", "property": "point defect", "of": {"defect": "Li on Cd's site", "site": ["Cd", "2c", 0, 0.5, 0.25]}, "method": {"name": "HSE06 supercell at one k-point, with the atoms held where r²SCAN left them after a search in PBEsol, and corrected for its size", "program": "VASP 6.6.1, with our DFT code for the band gap and the permittivities, and pydefect 0.10.1 for the correction", "known_error": "Only two deep acceptors' levels were checked, which were 0.06 and 0.13 eV deeper than measured."}, "notes": ["Only the nearest neighbours are listed, so longer bonds may be left out.", "A shallow level's depth isn't the hybrid's own, since the model takes its mass and permittivity from the study in r²SCAN.", "The remaining notes are on the crystal's structure and ground state.", "The gap in r²SCAN is typically 20 to 30% too narrow, by our tests."], "structure": {"cell": {"a": 5.728, "c": 10.65}, "sites": [["Cd", "2a", 0, 0, 0], ["Cd", "2c", 0, 0.5, 0.25], ["Ge", "2b", 0, 0, 0.5], ["Si", "2d", 0, 0.5, 0.75], ["P", "8g", 0.2101, 0.2561, 0.628]], "relaxed_in": "r²SCAN", "starting_structure": "a calculated one from the Open Quantum Materials Database"}, "values": {"host_band_gap_eV": 2.08, "stable_charges": [0, -1], "transition_levels": [{"charges": "0/-1", "above_valence_band_eV": 0.03, "below_conduction_band_eV": 2.05, "kind": "shallow acceptor"}]}, "ground_state": {"method": "r²SCAN", "program": "our DFT code", "energy_above_hull_meV_per_atom": 0, "magnetic_order": "none"}, "notes_on_the_results": {"notes": ["Charges from +1 to −1 were calculated, in a supercell of 48 atoms whose images lie 10.5 Å apart. There, at one mean-value k-point, away from Γ, VASP relaxed ten defect structures with PBEsol, and then, with r²SCAN, the best at each charge that the defect held. A relaxation stops, often at its first step in the second functional, once it is predicted to gain under 4 meV more in the first or 8 meV in the second, and that gain is counted. One that runs out of steps may have up to 50 meV left. The size correction (after Kumagai and Oba) uses a static permittivity of 12.5 to 12.8 by axis. Of two sites it is on the one that is lowest at a charge of −1, by 0.05 eV in PBEsol. Its other charges were started only there, and on another site its levels may differ.", "VASP then ran HSE06 on three of the defect's structures and on the perfect cell, with the atoms held. Those are the states that were stable in r²SCAN or might become so, and the hybrid hasn't tested any other charge. The valence-band top is the perfect cell's highest level, moved by r²SCAN's step from its k-point to the true top, and the gap of 2.1 eV is HSE06's by our DFT code.", "As the Fermi level rises through the gap, the defect's charge goes from 0 to −1. (0/−1) is shallow: no deeper state of its hole was found, and a hydrogen-like model with a calculated band mass of 0.37 free-electron masses binds it by roughly 0.032 eV. No positive state was found to be stable in the gap (though the crossing (+1/−1) lies only 0.19 eV inside the valence band).", "Counting from the valence-band top, the study from r²SCAN's energies, in the same gap, has (0/−1) shallow, about 0.032 eV from the valence-band top by a hydrogen-like model.", "At a charge of −1, it has 4 P at 2.47 Å, where Cd had 4 P at 2.57 Å."]}, "run_times": {"this_property": ["Our DFT code, r²SCAN single point (8 atoms, 4×4×4 k-mesh): 10 s on 4 vCPUs (AMD EPYC).", "Our DFT code, HSE06 single point with band energies (8 atoms, 4×4×4 k-mesh, bands at 1 k-point): 28 s on 16 vCPUs (AMD EPYC).", "Our DFT code, r²SCAN single point with band energies (8 atoms, 5×5×5 k-mesh, bands at 4 k-points): 7 s on 4 vCPUs (AMD EPYC).", "Our DFT code, r²SCAN DFPT Γ-point phonons, permittivity and Born charges with their ground state (8 atoms, 5×5×5 k-mesh, further k-points of its own for the field's response): 30 s on 16 vCPUs (AMD EPYC).", "pydefect, finite-size charge corrections, 11 runs: 2 to 3 s each on 4 vCPUs, summing to 23 s.", "Its runs, timed or not, include those on the perfect crystal, and the semilocal search for the defect's structures."]}}